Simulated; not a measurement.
{"formula": "Ba3WO6", "space_group": "Fm-3m", "property": "core-level binding energy in X-ray photoemission", "of": {"line": "O 1s"}, "method": {"name": "HSE06 without the valence electrons' spin–orbit coupling, with a core electron taken out of one atom in a supercell of 40 atoms, and the valence electrons relaxed (ΔSCF)", "program": "dft", "known_error": "In our tests without moments, this calculation in HSE06 missed 25 measured lines of B to Ti by 0.45 eV on average, mostly on the low side."}, "notes": ["The hole leaves the supercell charged. The DFT code adds 0.55 eV for its periodic images, with the electrons' permittivity of 4.2 that it gives in r²SCAN.", "Counted from the valence band's top, an energy tells as much of that top as of the atom's charge, and a spectrum that is counted from the Fermi level would lie higher.", "The energies are the calculation's own, with no measured line to set their scale. In the supercell, the DFT code's search for a lower state of the electrons was off. Satellites, vibrations and surfaces are left out.", "The remaining notes are on the crystal's structure and ground state.", "A real form can lie above another if it is made at high pressure or temperature. DFT can also misrank two forms, as r²SCAN puts rutile above anatase, and hcp Co above bcc.", "In a wide-gap oxide of Ti, V, Nb, Ta, Mo or W, the gap in r²SCAN is typically 0 to 15% below the measured edge of absorption, by our tests."], "values": {"binding_energy_from_the_valence_band_top_eV": 526.16, "counted_from": "the valence band's top"}, "structure": {"cell": {"a": 8.853}, "sites": [["Ba", "4a", 0, 0, 0], ["Ba", "8c", 0.25, 0.25, 0.25], ["W", "4b", 0.5, 0.5, 0.5], ["O", "24e", 0.2831, 0, 0]], "relaxed_in": "r²SCAN", "starting_structure": "a calculated one from the Materials Project"}, "ground_state": {"method": "r²SCAN", "program": "dft", "energy_above_hull_meV_per_atom": 106, "magnetic_order": "none"}, "notes_on_the_results": {"notes": ["The same calculation in plain r²SCAN gives 527.54 eV. Part of that difference is the core's own, and alike in all of the element's crystals.", "The remaining notes are on the crystal's structure and ground state.", "The crystal lies 106 meV per atom above another structure of this formula, one built by analogy with a form of Sr₃WO₆, in space group P1."]}, "run_times": {"this_property": ["HSE06 single point (10 atoms, 32 k-points): 14 s on 16 vCPUs (AMD EPYC).", "r²SCAN DFPT permittivity and Born charges with their ground state (10 atoms, 4×4×4 k-mesh, 4×4×4 k-mesh for the field's response in a reduced basis): 1.9 min on 4 vCPUs (Intel Xeon).", "pydefect, image-charge correction: 2 s on 4 vCPUs (AMD EPYC).", "HSE06 ΔSCF core-level binding energy from a ground state and a spin-polarised core-hole run (40 atoms, 2×2×2 k-mesh): 12 min on 16 vCPUs (Intel Xeon).", "r²SCAN single point (10 atoms, 32 k-points): 2 s on 4 vCPUs (AMD EPYC).", "r²SCAN ΔSCF core-level binding energy from a ground state and a spin-polarised core-hole run (40 atoms, 2×2×2 k-mesh): 47 s on 16 vCPUs (AMD EPYC).", "Together these used 3.6 vCPU-hours."]}}